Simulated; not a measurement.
{"formula": "Zr3As2", "space_group": "Pnma", "property": "Bader charges", "method": {"name": "r²SCAN, with Bader's analysis of the density", "program": "our DFT code", "known_error": "In our tests on over 100 crystals, our DFT code's and VASP's mean charges of an element differed by 0.01 e in the median, and by about 0.3 e at most, in perchlorates, where our DFT code's match a calculation with all the electrons."}, "notes": ["Sites are numbered by element in the order of the structure's list, and are given only where an element's atoms differ by 0.05 e or more.", "A Bader charge is not an oxidation state: in a salt it's usually smaller, and in an alloy it also counts how the atoms share the space.", "Our own script averages the atoms' charges, and gives any maximum of the density on a bond between two like atoms of a non-metal or metalloid to those atoms.", "Electrons between the atoms, as in an electride, count as an atom's unless the density has a maximum there."], "structure": {"cell": {"a": 10.59, "b": 3.763, "c": 10.144}, "sites": [["Zr", "4c", 0.0442, 0.25, 0.1257], ["Zr", "4c", 0.2154, 0.25, 0.7966], ["Zr", "4c", 0.375, 0.25, 0.0677], ["As", "4c", 0.3061, 0.25, 0.5013], ["As", "4c", 0.4723, 0.25, 0.8212]], "relaxed_in": "r²SCAN", "starting_structure": "a calculated one from the Materials Project"}, "values": {"mean_charges_e": {"Zr": 1.21, "As": -1.81}, "charges_of_unlike_sites_e": {"Zr1": 1.31, "Zr2": 1.16, "Zr3": 1.15}, "mean_basin_volumes_Å3": {"Zr": 16.8, "As": 25.4}}, "ground_state": {"method": "r²SCAN", "program": "our DFT code", "energy_above_hull_meV_per_atom": 0, "magnetic_order": "none"}, "run_times": {"this_property": ["Our DFT code, r²SCAN single point with Bader charges (20 atoms, 224 k-points): 27 s on 16 vCPUs (AMD EPYC)."]}}